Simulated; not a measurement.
{"formula": "CaMgAg2Al2", "space_group": "P-3m1", "property": "relaxed structure and formation energy", "method": {"name": "r²SCAN", "program": "dft", "known_error": "On alloys and other crystals with few anions or none in our tests, it missed measured formation enthalpies by 0.05 eV per atom and volumes by 1.5% on average. Its competing phases and elements may have used any of our builds. Put on one zero, their energies agreed within 0.13 meV per atom in nine of ten, but about one magnetic run in fifty ended in another state."}, "notes": ["A learned potential took the relaxation's first steps, and DFT finished it. No distortion of lower symmetry was looked for, except any that an order of spins or orbitals brings, so the crystal may be unstable against one.", "The hull is built from a list of measured and predicted phases of these elements, in the same method. Most of those were relaxed by a learned potential and then loosely by DFT, which in a few left the potential's cell as it was.", "In our tests the cohesive energies of 22 transition metals missed by 0.4 eV per atom on average, and a compound carries its elements' errors in proportion.", "The states at the Fermi level are averaged over about 0.1 eV.", "The formation energy is relative to fcc Ca, hcp Mg, fcc Ag and fcc Al.", "Our list of phases has no other structure of this formula, so none was compared."], "values": {"formation_energy_eV_per_atom": -0.225, "energy_above_hull_meV_per_atom": 69, "cohesive_energy_eV_per_atom": 3.01, "band_gap_eV": 0.0, "states_at_fermi_level_per_eV_per_atom": 0.38, "unenhanced_sommerfeld_coefficient_mJ_per_K2_per_mol_of_atoms": 0.89, "density_g_per_cm3": 4.42, "volume_Å3_per_atom": 20.93, "magnetic_order": "none", "dimensions_of_bonding": 3, "is_polar": false, "nearest_neighbours_Å": {"Ag–Al": 2.6, "Mg–Ag": 2.95, "Ca–Al": 3.36}, "neighbours": {"Ca": "6 Al at 3.36 Å, 6 Ag at 3.39 Å and 2 Mg at 3.57 Å", "Mg": "6 Ag at 2.95 Å, 6 Al at 2.98 Å and 2 Ca at 3.57 Å", "Ag": "4 Al (3 at 2.60 and 1 at 2.84 Å), 3 Mg at 2.95 Å and 3 Ca at 3.39 Å", "Al": "4 Ag (3 at 2.60 and 1 at 2.84 Å), 3 Mg at 2.98 Å and 3 Ca at 3.36 Å"}, "shortest_distances_of_other_pairs_Å": {"Ag–Ag": 3.81, "Al–Al": 3.9}, "lowest_mixture_of_other_formulas": [{"formula": "MgAg", "space_group": "Pm-3m", "share_of_atoms": 0.333, "formation_energy_eV_per_atom": -0.211, "structure_is_from": "the Materials Project"}, {"formula": "Ca2AgAl3", "space_group": "P6_3/mmc", "share_of_atoms": 0.333, "formation_energy_eV_per_atom": -0.367, "structure_is_from": "Alexandria"}, {"formula": "CaAg2Al3", "space_group": "P6/mmm", "share_of_atoms": 0.333, "formation_energy_eV_per_atom": -0.302, "structure_is_from": "Alexandria"}], "energy_above_that_mixture_meV_per_atom": 69}, "structure": {"cell": {"a": 4.508, "c": 7.138}, "sites": [["Ca", "1a", 0, 0, 0], ["Mg", "1b", 0, 0, 0.5], ["Ag", "2d", "1/3", "2/3", 0.3054], ["Al", "2d", "1/3", "2/3", 0.7033]], "relaxed_in": "r²SCAN", "before_relaxation": {"source": "a calculated one from the Alexandria database", "space_group": "P-3m1", "cell": {"a": 4.553, "c": 7.051}, "sites": [["Ca", "1a", 0, 0, 0], ["Mg", "1b", 0, 0, 0.5], ["Ag", "2d", "1/3", "2/3", 0.2987], ["Al", "2d", "1/3", "2/3", 0.712]]}}, "notes_on_the_results": {"notes": ["No lower state came from starting with parallel spins."]}, "run_times": {"relaxation_and_ground_state": ["The learned potential PET-MAD, first guess at the structure, which DFT may not use (6 atoms): 14 s on 4 vCPUs (Intel Xeon).", "r²SCAN single point, 5 runs (6 atoms): from 8 s (288 k-points, light settings) to 14 s (847 k-points) on 4 vCPUs (AMD EPYC), summing to 51 s.", "r²SCAN relaxation (6 atoms, 384 k-points, 5 steps): 15 s on 4 vCPUs (AMD EPYC).", "r²SCAN single point with band energies (6 atoms, 450 k-points, bands at 237 k-points): 21 s on 4 vCPUs (AMD EPYC).", "Together these used 6.7 vCPU-minutes."]}}